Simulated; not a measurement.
{"material": "amorphous Si₁O₁.₂₂N₀.₅₂ on SiGe", "family": "amorphous insulators on silicon, germanium and other cubic channels", "design": {"channel": "SiGe", "host": "Si", "guest": null, "share": 0.5, "nitrogen": 0.3}, "what": "one periodic stack of amorphous Si₁O₁.₂₂N₀.₅₂ and SiGe(001), with two interfaces", "formula": "Ge44N32O74Si97", "method": "A stack is periodic, with two abrupt interfaces on SiGe(001), and has no native oxide, interlayer, hydrogen or fixed charge. The insulator has just enough extra anions to take the electrons of the faces' cut bonds. The channel is an unstrained, ordered cell of eight atoms, and not a random alloy. The insulator was melted and quenched between the faces by the learned potential PET-MAD, with every mass set to 25 u, under restraints that keep the channel whole, its back bonds free of anions, the anions apart and the film unpolarised. Then r²SCAN relaxed it for up to about eight steps at one k-point, with the channel's inner planes held, and lined up the two sides by the potentials at their atoms. The insulator's edges are medians over 6 cells of the glass alone, which PET-MAD quenched and r²SCAN relaxed. They are from PBE0 with 1/ε∞ of exact exchange, in one snapshot of PET-MAD's zero-point and 300 K vibrations. The channel's edges are HSE06's at r²SCAN's lattice, with the valence edge raised as spin–orbit coupling raises r²SCAN's. The code is our DFT code, but for the channel's lattice and spin–orbit shift and the glass's ε∞, which are VASP's.", "check_against_measurements": {"summary": "This method failed its check, against internal photoemission from one group on 12 channels and photoemission from seven groups on silicon. Between channels, a change in the insulator's conduction edge over the channel's valence edge was 0.68 eV off (root mean square), where 0.5 was allowed and predicting no change gives 0.70. A change of insulator was 0.69 eV off for electrons, against 0.64, and 0.87 for holes, against 0.92. Without silica, both were about twice as far off as predicting no change. Against internal photoemission, the conduction edges of insulators other than silica lay 0.5 eV too low on silicon, on average, and 0.5 eV too high on germanium. Barriers for holes were 0.7 eV too high on average, and Al₂O₃'s and HfO₂'s on silicon 0.9 to 2.3 eV too high. Nine of the alloy channels weren't compared, SiGe among them. The channel's gap, which the barrier for electrons subtracts, is unchecked, as are the density, the permittivity and the bonds.", "properties": {}}, "caveats": ["The potential feels no long-range field, and it sets where the ions near the interface end up, and so the interface's dipole. Melting eight pairs again in r²SCAN moved their mean barriers by up to 0.7 eV, and the standard errors leave that out.", "A stack has a gap if r²SCAN gives it over 0.3 eV at its one k-point. The others are averaged in, and the mean is unsound if they are the majority.", "By our own rule, a cell is partly crystallised if its cations' strongest Bragg peak is over half a perfect crystal's. Glassy ones have 0.15 to 0.4 of it, and some lie between.", "The hybrid's gaps of these glasses can miss those of real films by about 2 eV either way. Silica's is 9.9 eV against a measured 8.9 (Afanas'ev and Stesmans, 2000)."], "this_stack": {"electron_barrier_ev": null, "hole_barrier_ev": null, "r2scan_gap_at_one_k_point_ev": 0.019}, "mean_of_all_stacks": {"electron_barrier_ev": null, "hole_barrier_ev": null, "percent_with_a_gap": 30.0}, "partly_crystallised": false, "strongest_bragg_peak_of_the_cations": 0.233, "mean_atom_of_the_channel_faces": {"bonds_to_insulator_anions": 1.812, "bonds_to_insulator_cations": 0.125, "bonds_along_the_face": 0.125, "share_with_under_four_bonds": 0.188}, "largest_force_left_ev_angstrom": 0.098, "quench_ps": 13.8, "structure_from_learned_potential": {"lattice_angstrom": [[11.106, 0.0, 0.0], [0.0, 11.106, 0.0], [0.0, 0.0, 33.823]], "sites_fractional": [["Si", 0.9942, 0.9766, 0.4056], ["Ge", 0.2462, 0.3266, 0.4151], ["Si", 0.0514, 0.5214, 0.426], ["Ge", 0.2229, 0.7441, 0.3994], ["Si", 0.5452, 0.0563, 0.4124], ["Ge", 0.704, 0.2091, 0.4018], ["Si", 0.4871, 0.489, 0.404], ["Ge", 0.7804, 0.7771, 0.4069], ["Si", 0.1028, 0.3976, 0.3667], ["Ge", 0.3694, 0.1412, 0.3786], ["Si", 0.1162, 0.8809, 0.3599], ["Ge", 0.3768, 0.6272, 0.3658], ["Si", 0.6234, 0.3768, 0.3664], ["Ge", 0.8828, 0.1271, 0.3705], ["Si", 0.622, 0.8896, 0.3725], ["Ge", 0.8906, 0.6141, 0.3717], ["Si", 0.0026, 0.2528, 0.3287], ["Ge", 0.2555, 0.0111, 0.3295], ["Si", 0.9967, 0.744, 0.3262], ["Ge", 0.2456, 0.5029, 0.3265], ["Si", 0.4977, 0.2467, 0.3296], ["Ge", 0.7482, 0.0042, 0.3286], ["Si", 0.5068, 0.757, 0.3296], ["Ge", 0.7511, 0.5052, 0.3287], ["Si", 0.1223, 0.125, 0.2873], ["Ge", 0.3778, 0.375, 0.2873], ["Si", 0.1223, 0.625, 0.2873], ["Ge", 0.3778, 0.875, 0.2873], ["Si", 0.6223, 0.125, 0.2873], ["Ge", 0.8778, 0.375, 0.2873], ["Si", 0.6223, 0.625, 0.2873], ["Ge", 0.8778, 0.875, 0.2873], ["Si", 0.0027, 0.0, 0.2463], ["Ge", 0.2472, 0.25, 0.2463], ["Si", 0.0027, 0.5, 0.2463], ["Ge", 0.2472, 0.75, 0.2463], ["Si", 0.5027, 0.0, 0.2463], ["Ge", 0.7472, 0.25, 0.2463], ["Si", 0.5027, 0.5, 0.2463], ["Ge", 0.7472, 0.75, 0.2463], ["Si", 0.1223, 0.375, 0.2052], ["Ge", 0.3778, 0.125, 0.2052], ["Si", 0.1223, 0.875, 0.2052], ["Ge", 0.3778, 0.625, 0.2052], ["Si", 0.6223, 0.375, 0.2052], ["Ge", 0.8778, 0.125, 0.2052], ["Si", 0.6223, 0.875, 0.2052], ["Ge", 0.8778, 0.625, 0.2052], ["Si", 0.0027, 0.25, 0.1642], ["Ge", 0.2472, 0.0, 0.1642], ["Si", 0.0027, 0.75, 0.1642], ["Ge", 0.2472, 0.5, 0.1642], ["Si", 0.5027, 0.25, 0.1642], ["Ge", 0.7472, 0.0, 0.1642], ["Si", 0.5027, 0.75, 0.1642], ["Ge", 0.7472, 0.5, 0.1642], ["Si", 0.1223, 0.125, 0.1231], ["Ge", 0.3778, 0.375, 0.1231], ["Si", 0.1223, 0.625, 0.1231], ["Ge", 0.3778, 0.875, 0.1231], ["Si", 0.6223, 0.125, 0.1231], ["Ge", 0.8778, 0.375, 0.1231], ["Si", 0.6223, 0.625, 0.1231], ["Ge", 0.8778, 0.875, 0.1231], ["Si", 0.0042, 0.9991, 0.0792], ["Ge", 0.2552, 0.2452, 0.0844], ["Si", 0.0082, 0.4969, 0.0803], ["Ge", 0.2613, 0.7375, 0.0793], ["Si", 0.503, 0.0024, 0.0831], ["Ge", 0.7516, 0.2508, 0.0819], ["Si", 0.5105, 0.4961, 0.0801], ["Ge", 0.747, 0.7505, 0.0809], ["Si", 0.1532, 0.3751, 0.0421], ["Ge", 0.3923, 0.134, 0.0412], ["Si", 0.1112, 0.843, 0.042], ["Ge", 0.411, 0.6264, 0.0311], ["Si", 0.6123, 0.3536, 0.0407], ["Ge", 0.8929, 0.1452, 0.0376], ["Si", 0.626, 0.8914, 0.0412], ["Ge", 0.8538, 0.6002, 0.0404], ["Si", 0.0553, 0.2475, 0.9977], ["Ge", 0.2128, 0.019, 0.0197], ["Si", 0.9838, 0.7098, 0.9994], ["Ge", 0.3179, 0.4519, 0.9948], ["Si", 0.4736, 0.2098, 0.9772], ["Ge", 0.7217, 0.0519, 0.0023], ["Si", 0.5269, 0.7843, 0.9907], ["Ge", 0.6936, 0.509, 0.9965], ["Si", 0.0503, 0.8539, 0.5475], ["O", 0.2264, 0.4694, 0.9516], ["N", 0.1091, 0.8875, 0.502], ["Si", 0.391, 0.506, 0.6635], ["Si", 0.9719, 0.5774, 0.5758], ["Si", 0.8117, 0.3248, 0.7265], ["O", 0.9476, 0.8499, 0.6254], ["Si", 0.7437, 0.3668, 0.9157], ["O", 0.8909, 0.3358, 0.4851], ["O", 0.6916, 0.4181, 0.5992], ["N", 0.8707, 0.5126, 0.5427], ["Si", 0.1519, 0.173, 0.8612], ["O", 0.4933, 0.59, 0.7703], ["Si", 0.6017, 0.1239, 0.499], ["O", 0.9409, 0.0952, 0.49], ["O", 0.8396, 0.2084, 0.6968], ["O", 0.2261, 0.7434, 0.9504], ["N", 0.7226, 0.9296, 0.6003], ["Si", 0.424, 0.2725, 0.7038], ["Si", 0.0853, 0.7408, 0.9377], ["O", 0.1225, 0.6859, 0.6413], ["N", 0.0321, 0.7116, 0.5644], ["O", 0.7726, 0.8428, 0.6734], ["Si", 0.2387, 0.1084, 0.9406], ["Si", 0.7883, 0.809, 0.7999], ["O", 0.5979, 0.9968, 0.6634], ["O", 0.451, 0.5627, 0.9183], ["Si", 0.5911, 0.6952, 0.7611], ["N", 0.7795, 0.9989, 0.9541], ["O", 0.0956, 0.6557, 0.414], ["O", 0.4346, 0.6721, 0.5709], ["Si", 0.5524, 0.124, 0.646], ["O", 0.6286, 0.0619, 0.7444], ["Si", 0.6073, 0.1897, 0.7674], ["O", 0.1445, 0.5006, 0.7536], ["N", 0.5026, 0.3776, 0.82], ["N", 0.9152, 0.7993, 0.8234], ["O", 0.3802, 0.1329, 0.9489], ["Si", 0.4633, 0.7616, 0.5345], ["N", 0.6456, 0.6756, 0.7136], ["O", 0.997, 0.4705, 0.82], ["O", 0.0275, 0.4846, 0.6719], ["Si", 0.0694, 0.7808, 0.6114], ["Si", 0.1064, 0.9432, 0.8908], ["N", 0.172, 0.4457, 0.4476], ["O", 0.3403, 0.8115, 0.5159], ["O", 0.5304, 0.8737, 0.554], ["O", 0.4223, 0.8625, 0.9675], ["Si", 0.5506, 0.6569, 0.6757], ["Si", 0.6358, 0.6305, 0.4707], ["Si", 0.1886, 0.2418, 0.5422], ["O", 0.9838, 0.0035, 0.9107], ["O", 0.9508, 0.5403, 0.4616], ["O", 0.8936, 0.2978, 0.622], ["Si", 0.0317, 0.4267, 0.7753], ["Si", 0.6513, 0.9315, 0.7633], ["O", 0.8131, 0.14, 0.8394], ["N", 0.2064, 0.383, 0.5262], ["Si", 0.9253, 0.7559, 0.8687], ["O", 0.8636, 0.5919, 0.6092], ["O", 0.0744, 0.4974, 0.5959], ["O", 0.0204, 0.3493, 0.9641], ["O", 0.8442, 0.2136, 0.5501], ["O", 0.9206, 0.0777, 0.6091], ["N", 0.6501, 0.2442, 0.6447], ["Si", 0.5704, 0.3804, 0.6304], ["Si", 0.9578, 0.4863, 0.8648], ["N", 0.1487, 0.1297, 0.982], ["Si", 0.8756, 0.9447, 0.5976], ["N", 0.6136, 0.1483, 0.9675], ["N", 0.0322, 0.6118, 0.9606], ["N", 0.3136, 0.4297, 0.8005], ["O", 0.3843, 0.7829, 0.8946], ["O", 0.6615, 0.6343, 0.5715], ["O", 0.3977, 0.3861, 0.4207], ["O", 0.0171, 0.2352, 0.8587], ["Si", 0.6094, 0.9845, 0.5712], ["O", 0.1341, 0.029, 0.8527], ["O", 0.415, 0.6278, 0.6914], ["Si", 0.6848, 0.0618, 0.8386], ["Si", 0.8589, 0.4772, 0.4943], ["Si", 0.5475, 0.6574, 0.6012], ["O", 0.6372, 0.7673, 0.9583], ["Si", 0.937, 0.2065, 0.5882], ["O", 0.1661, 0.1401, 0.5052], ["O", 0.1841, 0.1959, 0.9074], ["N", 0.231, 0.9631, 0.9222], ["O", 0.7196, 0.7371, 0.4534], ["Si", 0.761, 0.5308, 0.5813], ["O", 0.2934, 0.3177, 0.7226], ["O", 0.4799, 0.3303, 0.5939], ["N", 0.9866, 0.832, 0.9669], ["O", 0.3704, 0.3626, 0.8865], ["O", 0.1153, 0.3022, 0.7779], ["O", 0.5371, 0.056, 0.461], ["O", 0.5088, 0.2071, 0.5232], ["O", 0.5381, 0.8349, 0.7597], ["Si", 0.7935, 0.2876, 0.6576], ["Si", 0.8528, 0.2052, 0.5029], ["N", 0.6925, 0.9335, 0.813], ["N", 0.4773, 0.3835, 0.6753], ["O", 0.6959, 0.6882, 0.795], ["O", 0.7794, 0.4518, 0.9516], ["O", 0.2669, 0.8073, 0.4448], ["O", 0.4152, 0.6128, 0.8424], ["N", 0.8259, 0.815, 0.9051], ["O", 0.3096, 0.1927, 0.5635], ["Si", 0.1267, 0.5335, 0.6406], ["O", 0.6653, 0.0339, 0.5296], ["Si", 0.4428, 0.5168, 0.8075], ["O", 0.7206, 0.5167, 0.483], ["O", 0.8423, 0.3854, 0.8732], ["N", 0.9187, 0.4196, 0.7435], ["Si", 0.2307, 0.3804, 0.7604], ["O", 0.6441, 0.0523, 0.8859], ["O", 0.0895, 0.0308, 0.4378], ["O", 0.7197, 0.2812, 0.7608], ["N", 0.7856, 0.4196, 0.6849], ["O", 0.0707, 0.2269, 0.5706], ["N", 0.2625, 0.482, 0.644], ["N", 0.0694, 0.7907, 0.8896], ["N", 0.896, 0.6551, 0.7084], ["O", 0.9234, 0.9266, 0.5516], ["N", 0.4398, 0.3603, 0.9661], ["O", 0.4335, 0.1557, 0.6736], ["Si", 0.3215, 0.841, 0.9329], ["Si", 0.6881, 0.7617, 0.9131], ["Si", 0.8939, 0.9153, 0.9369], ["Si", 0.4691, 0.6663, 0.8832], ["O", 0.8898, 0.8885, 0.4226], ["Si", 0.2238, 0.7833, 0.4898], ["O", 0.6021, 0.3773, 0.9051], ["O", 0.8997, 0.6116, 0.8758], ["O", 0.1964, 0.6354, 0.4969], ["Si", 0.0783, 0.0395, 0.4863], ["Si", 0.7871, 0.7535, 0.7116], ["O", 0.2677, 0.222, 0.8366], ["Si", 0.4532, 0.2089, 0.5696], ["Si", 0.196, 0.4884, 0.4955], ["O", 0.542, 0.6899, 0.5012], ["O", 0.4919, 0.2444, 0.7455], ["Si", 0.9099, 0.5109, 0.6995], ["O", 0.1399, 0.888, 0.5856], ["O", 0.0611, 0.4597, 0.8974], ["N", 0.6125, 0.7018, 0.8786], ["Si", 0.6654, 0.8806, 0.6452], ["N", 0.7802, 0.8543, 0.7502], ["O", 0.7202, 0.192, 0.4798], ["N", 0.5697, 0.7623, 0.638], ["O", 0.5528, 0.5752, 0.4353], ["Si", 0.8763, 0.2275, 0.8706], ["Si", 0.4638, 0.4175, 0.919], ["N", 0.5221, 0.0915, 0.5949], ["Si", 0.3644, 0.3344, 0.8393], ["O", 0.5944, 0.1512, 0.8139], ["Si", 0.0828, 0.4713, 0.9451], ["Si", 0.701, 0.1043, 0.9273], ["N", 0.5296, 0.5435, 0.6345], ["N", 0.7947, 0.221, 0.9138]]}, "structure_after_r2scan": {"lattice_angstrom": [[11.106, 0.0, 0.0], [0.0, 11.106, 0.0], [0.0, 0.0, 33.823]], "sites_fractional": [["Si", 0.989, 0.9707, 0.4074], ["Ge", 0.2499, 0.3236, 0.4153], ["Si", 0.0504, 0.5044, 0.4287], ["Ge", 0.217, 0.7325, 0.4019], ["Si", 0.5438, 0.053, 0.4131], ["Ge", 0.7004, 0.2064, 0.403], ["Si", 0.4857, 0.485, 0.4047], ["Ge", 0.775, 0.7743, 0.4107], ["Si", 0.1013, 0.3908, 0.3676], ["Ge", 0.3697, 0.1348, 0.3776], ["Si", 0.1149, 0.8746, 0.3627], ["Ge", 0.3735, 0.6237, 0.3671], ["Si", 0.6211, 0.3729, 0.3668], ["Ge", 0.8801, 0.1248, 0.3725], ["Si", 0.62, 0.8849, 0.3733], ["Ge", 0.8801, 0.6193, 0.3706], ["Si", 0.9984, 0.2485, 0.3289], ["Ge", 0.2511, 0.0064, 0.3299], ["Si", 0.9964, 0.7428, 0.3264], ["Ge", 0.2425, 0.5005, 0.327], ["Si", 0.4959, 0.2453, 0.3291], ["Ge", 0.7469, 0.001, 0.3293], ["Si", 0.5037, 0.7536, 0.3298], ["Ge", 0.748, 0.4999, 0.3285], ["Si", 0.1223, 0.125, 0.2873], ["Ge", 0.3778, 0.375, 0.2873], ["Si", 0.1223, 0.625, 0.2873], ["Ge", 0.3778, 0.875, 0.2873], ["Si", 0.6223, 0.125, 0.2873], ["Ge", 0.8778, 0.375, 0.2873], ["Si", 0.6223, 0.625, 0.2873], ["Ge", 0.8778, 0.875, 0.2873], ["Si", 0.0027, 0.0, 0.2463], ["Ge", 0.2472, 0.25, 0.2463], ["Si", 0.0027, 0.5, 0.2463], ["Ge", 0.2472, 0.75, 0.2463], ["Si", 0.5027, 0.0, 0.2463], ["Ge", 0.7472, 0.25, 0.2463], ["Si", 0.5027, 0.5, 0.2463], ["Ge", 0.7472, 0.75, 0.2463], ["Si", 0.1223, 0.375, 0.2052], ["Ge", 0.3778, 0.125, 0.2052], ["Si", 0.1223, 0.875, 0.2052], ["Ge", 0.3778, 0.625, 0.2052], ["Si", 0.6223, 0.375, 0.2052], ["Ge", 0.8778, 0.125, 0.2052], ["Si", 0.6223, 0.875, 0.2052], ["Ge", 0.8778, 0.625, 0.2052], ["Si", 0.0027, 0.25, 0.1642], ["Ge", 0.2472, 0.0, 0.1642], ["Si", 0.0027, 0.75, 0.1642], ["Ge", 0.2472, 0.5, 0.1642], ["Si", 0.5027, 0.25, 0.1642], ["Ge", 0.7472, 0.0, 0.1642], ["Si", 0.5027, 0.75, 0.1642], ["Ge", 0.7472, 0.5, 0.1642], ["Si", 0.1223, 0.125, 0.1231], ["Ge", 0.3778, 0.375, 0.1231], ["Si", 0.1223, 0.625, 0.1231], ["Ge", 0.3778, 0.875, 0.1231], ["Si", 0.6223, 0.125, 0.1231], ["Ge", 0.8778, 0.375, 0.1231], ["Si", 0.6223, 0.625, 0.1231], ["Ge", 0.8778, 0.875, 0.1231], ["Si", 0.0044, 0.9961, 0.0795], ["Ge", 0.255, 0.2445, 0.0855], ["Si", 0.0053, 0.4965, 0.0809], ["Ge", 0.2592, 0.7353, 0.08], ["Si", 0.5026, 0.9999, 0.0843], ["Ge", 0.7518, 0.2481, 0.0826], ["Si", 0.5101, 0.4944, 0.0807], ["Ge", 0.7471, 0.7466, 0.0811], ["Si", 0.1413, 0.3659, 0.0438], ["Ge", 0.3835, 0.1238, 0.0434], ["Si", 0.1019, 0.826, 0.0419], ["Ge", 0.4005, 0.6159, 0.0318], ["Si", 0.6129, 0.3507, 0.0419], ["Ge", 0.8833, 0.1338, 0.0381], ["Si", 0.6169, 0.8799, 0.0426], ["Ge", 0.8375, 0.5813, 0.0421], ["Si", 0.0446, 0.2331, 0.0008], ["Ge", 0.1993, 0.0061, 0.0251], ["Si", 0.9653, 0.6896, 0.0016], ["Ge", 0.3015, 0.4388, 0.9967], ["Si", 0.4554, 0.1891, 0.9799], ["Ge", 0.7101, 0.037, 0.004], ["Si", 0.5077, 0.776, 0.9937], ["Ge", 0.6781, 0.5034, 0.9947], ["Si", 0.039, 0.8324, 0.5488], ["O", 0.2102, 0.4505, 0.9532], ["N", 0.0994, 0.8676, 0.5039], ["Si", 0.3819, 0.4847, 0.6657], ["Si", 0.962, 0.5554, 0.5779], ["Si", 0.7963, 0.3046, 0.7289], ["O", 0.9362, 0.8289, 0.6273], ["Si", 0.7288, 0.3467, 0.9175], ["O", 0.8832, 0.3179, 0.4869], ["O", 0.6815, 0.3962, 0.6016], ["N", 0.862, 0.4905, 0.5447], ["Si", 0.1284, 0.1477, 0.8643], ["O", 0.4713, 0.5803, 0.7736], ["Si", 0.5924, 0.1062, 0.5009], ["O", 0.9319, 0.0772, 0.4925], ["O", 0.824, 0.1871, 0.7002], ["O", 0.2061, 0.7227, 0.954], ["N", 0.7125, 0.9082, 0.6019], ["Si", 0.4097, 0.2462, 0.7038], ["Si", 0.0662, 0.718, 0.9398], ["O", 0.1113, 0.6672, 0.6437], ["N", 0.0214, 0.6902, 0.5668], ["O", 0.7608, 0.8194, 0.6753], ["Si", 0.2205, 0.088, 0.9435], ["Si", 0.7705, 0.7902, 0.8021], ["O", 0.5883, 0.9747, 0.6654], ["O", 0.4301, 0.5397, 0.9225], ["Si", 0.5762, 0.6793, 0.7624], ["N", 0.7622, 0.9797, 0.9556], ["O", 0.0922, 0.6399, 0.4172], ["O", 0.4253, 0.6459, 0.5724], ["Si", 0.5417, 0.1005, 0.647], ["O", 0.6187, 0.0434, 0.7459], ["Si", 0.5913, 0.1698, 0.768], ["O", 0.1357, 0.4759, 0.7574], ["N", 0.4519, 0.3564, 0.8144], ["N", 0.8972, 0.781, 0.8258], ["O", 0.3626, 0.1136, 0.9505], ["Si", 0.4533, 0.7394, 0.5367], ["N", 0.6333, 0.6525, 0.716], ["O", 0.9884, 0.4462, 0.8226], ["O", 0.0144, 0.4682, 0.6756], ["Si", 0.0583, 0.7608, 0.6129], ["Si", 0.0876, 0.919, 0.8932], ["N", 0.1688, 0.4264, 0.4507], ["O", 0.3296, 0.7908, 0.5195], ["O", 0.5187, 0.8485, 0.5585], ["O", 0.3964, 0.8513, 0.9727], ["Si", 0.54, 0.6354, 0.6772], ["Si", 0.6331, 0.6203, 0.4724], ["Si", 0.1785, 0.2222, 0.5453], ["O", 0.9648, 0.98, 0.9123], ["O", 0.9459, 0.5213, 0.4629], ["O", 0.8837, 0.2749, 0.6256], ["Si", 0.0184, 0.4036, 0.7774], ["Si", 0.6368, 0.9127, 0.7646], ["O", 0.7918, 0.1219, 0.8406], ["N", 0.1958, 0.3653, 0.5304], ["Si", 0.9059, 0.7337, 0.8704], ["O", 0.8534, 0.5682, 0.6116], ["O", 0.064, 0.4766, 0.5993], ["O", 0.0059, 0.3287, 0.9659], ["O", 0.8361, 0.1962, 0.5527], ["O", 0.9101, 0.0562, 0.6111], ["N", 0.6377, 0.2223, 0.6476], ["Si", 0.5601, 0.358, 0.6318], ["Si", 0.9416, 0.4648, 0.8665], ["N", 0.1374, 0.1145, 0.9861], ["Si", 0.8653, 0.9237, 0.5989], ["N", 0.5966, 0.1284, 0.9699], ["N", 0.0143, 0.5896, 0.9632], ["N", 0.3058, 0.4011, 0.8011], ["O", 0.3683, 0.761, 0.9001], ["O", 0.653, 0.6122, 0.5737], ["O", 0.3971, 0.3859, 0.4246], ["O", 0.9965, 0.2113, 0.8609], ["Si", 0.5984, 0.962, 0.5726], ["O", 0.1173, 0.0045, 0.8553], ["O", 0.4056, 0.6056, 0.694], ["Si", 0.6636, 0.0441, 0.8397], ["Si", 0.8521, 0.4595, 0.4956], ["Si", 0.5381, 0.6349, 0.6027], ["O", 0.6099, 0.7623, 0.9585], ["Si", 0.9276, 0.1862, 0.5909], ["O", 0.1559, 0.1203, 0.509], ["O", 0.1634, 0.1732, 0.91], ["N", 0.2101, 0.942, 0.9255], ["O", 0.7196, 0.7285, 0.4573], ["Si", 0.7519, 0.5078, 0.5831], ["O", 0.2769, 0.2871, 0.723], ["O", 0.4686, 0.3084, 0.5962], ["N", 0.966, 0.809, 0.9684], ["O", 0.3582, 0.338, 0.8895], ["O", 0.1008, 0.2771, 0.7796], ["O", 0.5294, 0.0461, 0.4613], ["O", 0.499, 0.1884, 0.5254], ["O", 0.5224, 0.8181, 0.7604], ["Si", 0.781, 0.2654, 0.6601], ["Si", 0.845, 0.188, 0.5054], ["N", 0.6742, 0.9155, 0.8147], ["N", 0.4642, 0.3604, 0.6773], ["O", 0.6765, 0.6699, 0.7978], ["O", 0.7685, 0.4323, 0.9524], ["O", 0.2635, 0.7894, 0.448], ["O", 0.3879, 0.5863, 0.8478], ["N", 0.8055, 0.7921, 0.907], ["O", 0.2992, 0.1718, 0.5665], ["Si", 0.1127, 0.5154, 0.6437], ["O", 0.6501, 0.0088, 0.5303], ["Si", 0.4181, 0.5091, 0.8095], ["O", 0.7154, 0.5041, 0.4842], ["O", 0.8251, 0.3645, 0.8743], ["N", 0.9041, 0.3982, 0.7465], ["Si", 0.2146, 0.3504, 0.7597], ["O", 0.6237, 0.0344, 0.8873], ["O", 0.0847, 0.0184, 0.4406], ["O", 0.7007, 0.2655, 0.7631], ["N", 0.7723, 0.3984, 0.6874], ["O", 0.0622, 0.2071, 0.5745], ["N", 0.2477, 0.4639, 0.6505], ["N", 0.0507, 0.7669, 0.8919], ["N", 0.8814, 0.6325, 0.7146], ["O", 0.9122, 0.9054, 0.553], ["N", 0.4223, 0.3403, 0.9696], ["O", 0.4206, 0.1309, 0.6739], ["Si", 0.3008, 0.8219, 0.9371], ["Si", 0.6665, 0.7416, 0.9146], ["Si", 0.874, 0.8929, 0.9386], ["Si", 0.4491, 0.6434, 0.8879], ["O", 0.8862, 0.8824, 0.4256], ["Si", 0.215, 0.7644, 0.4922], ["O", 0.5859, 0.3576, 0.9076], ["O", 0.8818, 0.5893, 0.8772], ["O", 0.1882, 0.6159, 0.4995], ["Si", 0.0693, 0.0212, 0.4889], ["Si", 0.7736, 0.7332, 0.7138], ["O", 0.2427, 0.2007, 0.8395], ["Si", 0.4429, 0.1872, 0.5714], ["Si", 0.1908, 0.469, 0.4986], ["O", 0.536, 0.674, 0.5031], ["O", 0.4738, 0.219, 0.7463], ["Si", 0.8943, 0.4899, 0.7019], ["O", 0.1283, 0.8673, 0.5873], ["O", 0.0437, 0.4386, 0.8994], ["N", 0.593, 0.6717, 0.8815], ["Si", 0.6553, 0.859, 0.6464], ["N", 0.7644, 0.8335, 0.7525], ["O", 0.7115, 0.1753, 0.4842], ["N", 0.5596, 0.7398, 0.6398], ["O", 0.5526, 0.5717, 0.4356], ["Si", 0.8554, 0.2068, 0.872], ["Si", 0.4494, 0.3959, 0.9229], ["N", 0.5127, 0.0699, 0.5964], ["Si", 0.3363, 0.3097, 0.844], ["O", 0.5737, 0.1359, 0.8152], ["Si", 0.0662, 0.4509, 0.947], ["Si", 0.6815, 0.0836, 0.929], ["N", 0.5187, 0.5214, 0.6366], ["N", 0.7763, 0.2004, 0.9155]]}, "definitions": "The barrier for holes is the channel's valence edge less the insulator's, and that for electrons is the insulator's conduction edge less the channel's. By our own rule, the glass's valence edge passes over one filled level for every 20 anions, which in oxides usually puts it 0.2 to 0.7 eV under the highest, and with nitrogen can put it further. Its conduction edge passes over up to as many empty levels that are spread over fewer than ten atoms.", "notes_on_the_results": {"why_null": "Most of this design's stacks have no gap, so charge can cross their interfaces and pin the line-up. The mean barriers are left null, as are those of each stack with no gap."}, "run_times": ["r²SCAN and HSE06 on the channel's crystal in our DFT code (8 atoms): 40 s on 16 vCPUs (AMD EPYC).", "melt, quench and vibrations of the glass with PET-MAD, 6 runs (118 atoms): 2,823 to 2,901 s each on 4 vCPUs (AMD EPYC).", "r²SCAN relaxation of the glass in our DFT code, 6 runs (118 atoms): 81 to 374 s each on 16 vCPUs (AMD EPYC, Intel Xeon).", "levels of the glass in our DFT code, once with HSE06 and twice with dielectric-dependent PBE0, 6 runs (118 atoms): 159 to 203 s each on 16 vCPUs (AMD EPYC).", "melt and quench of the insulator on the channel with PET-MAD, 10 runs (247 atoms): 630 to 1,449 s each on 16 vCPUs (AMD EPYC, Intel Xeon).", "r²SCAN relaxation of the stack in our DFT code, 10 runs (247 atoms): 194 to 382 s each on 16 vCPUs (AMD EPYC, Intel Xeon)."]}